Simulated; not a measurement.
{"formula": "Ca2ZnP", "space_group": "Amm2", "property": "electric field gradients and quadrupole couplings", "method": {"name": "r²SCAN", "program": "dft", "known_error": "In our tests on 74 crystals, 83 quadrupole couplings of various elements lay typically 10% from the measured ones, and within 25% four times in five, though small ones can be far off."}, "notes": ["The gradients are for atoms at rest. Vzz is the tensor's principal value of largest size. A coupling is the size of eQVzz/h, for the isotope's tabulated quadrupole moment Q (Stone, IAEA, INDC(NDS)-0833, 2021). A site's number counts its element's sites in the structure's order."], "caution": "Some of these results are doubtful; see the notes after them.", "structure": {"cell": {"a": 4.058, "b": 4.25, "c": 10.843}, "sites": [["Ca", "2a", 0, 0, 0], ["Ca", "2b", 0.5, 0, 0.2788], ["Zn", "2a", 0, 0, 0.708], ["P", "2b", 0.5, 0, 0.5633]], "relaxed_in": "r²SCAN", "starting_structure": "a calculated one from the Alexandria database"}, "values": {"sites": {"Ca1": {"Vzz_1e21_V_per_m2": -0.38, "asymmetry": 0.25, "isotope": "43Ca", "quadrupole_coupling_size_MHz": 0.375, "highest_NQR_line_MHz": 0.08}, "Ca2": {"Vzz_1e21_V_per_m2": -2.48, "asymmetry": 0.3, "isotope": "43Ca", "quadrupole_coupling_size_MHz": 2.45, "highest_NQR_line_MHz": 0.52}, "Zn": {"Vzz_1e21_V_per_m2": -2.47, "asymmetry": 0.96, "Vzz_axis": "along c", "isotope": "67Zn", "quadrupole_coupling_size_MHz": 7.27, "highest_NQR_line_MHz": 1.94}, "P": {"Vzz_1e21_V_per_m2": -2.72, "asymmetry": 0.35}}}, "ground_state": {"method": "r²SCAN", "program": "dft", "energy_above_hull_meV_per_atom": 108, "magnetic_order": "none"}, "notes_on_the_results": {"notes": ["At Ca1, Ca2 and P, a coarser mesh of k-points may change the gradient by up to a quarter, or by 0.04 × 10²¹ V/m² where it is small.", "Where the asymmetry is near 1, Vzz's sign and axis say little."]}, "run_times": {"this_property": ["r²SCAN single point with electric field gradients, 2 runs (4 atoms): 17 s (4,320 k-points) and 28 s (10,890 k-points) on 16 vCPUs (Intel Xeon)."]}}